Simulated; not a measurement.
{"formula": "SrNiSn3", "space_group": "I4mm", "property": "surface energy and work function", "of": {"face": "(1 0 1)", "terminations": ["Sn, with Ni at 0.40 Å beneath it as cut", "Sr, with Sn at 1.09 Å and Sn at 1.88 Å beneath it as cut"]}, "method": {"name": "r²SCAN on a slab", "program": "dft", "known_error": "In our r²SCAN tests, work functions were 0.2 eV too low on average and up to 0.7 (37 faces of 16 crystals), and five elements' mean surface energies within 21% of measurement; compounds' are untested."}, "notes": ["The slab has no spin, so any moment that Ni would take up at the face is left out.", "The surface stress is rough: in our test on one face of a metal, it went from 0.8 to 1.9 N/m with the mesh and the thickness.", "The cut breaks 21.3 Sr–Sn (3.44 to 3.62 Å), 10.6 Sr–Ni (3.72 to 3.78 Å), 3.5 Ni–Sn (2.57 Å) and 3.5 Sn–Sn (3.09 Å) bonds per nm², for the two new faces together.", "The slab's two sides differ, so its energy and stress are their means, and any pair of numbers is in the order of the terminations.", "The slab is bare and stoichiometric. A learned potential (PET-OMat) chose its cut and starting positions, from which r²SCAN relaxed it, with its middle held. A reconstruction may have been missed, and no other thickness was tried.", "The values leave out spin–orbit coupling."], "values": {"mean_surface_energy_J_per_m2": 0.78, "work_function_eV": [4.55, 2.32], "mean_tensile_surface_stress_averaged_over_directions_N_per_m": 1.1, "outer_atoms_move_out_from_slab_middle_A": [{"Sn": -0.08}, {"Sr": -0.4}]}, "structure": {"cell": {"a": 4.74, "c": 10.919}, "sites": [["Sr", "2a", 0, 0, 0], ["Ni", "2a", 0, 0, 0.3408], ["Sn", "2a", 0, 0, 0.5688], ["Sn", "4b", 0, 0.5, 0.2499]], "relaxed_in": "r²SCAN", "starting_structure": "a measured one from the Crystallography Open Database", "slab": {"atoms": 20, "thickness_A": 17.4, "surface_cell": {"a": 4.74, "b": 6.41, "gamma": 111.7}}}, "ground_state": {"method": "r²SCAN", "program": "dft", "energy_above_hull_meV_per_atom": 7, "magnetic_order": "none"}, "notes_on_the_results": {"notes": ["Another cut of this face gives 0.72 J/m², as the mean of its two sides."]}, "run_times": {"this_property": ["The learned potential PET-OMat, first guess at the structure, which DFT may not use (5 atoms): 12 s on 4 vCPUs (AMD EPYC).", "The learned potential PET-OMat, screening and relaxations of candidate slabs, 3 runs (at most 112 atoms): from 24 s (1 face) to 3.4 min (12 faces) on 16 vCPUs, summing to 4.2 min.", "r²SCAN relaxation in a fixed cell, 4 runs (cell with vacuum): from 17 s (15 atoms, 64 k-points, 4 steps) to 98 s (40 atoms, 24 k-points, 5 steps) on 16 vCPUs (AMD EPYC), summing to 4.5 min.", "r²SCAN single point, 5 runs: from 36 s (5 atoms, 1,680 k-points) to 2.4 min (40 atoms, 54 k-points, cell with vacuum) on 16 vCPUs (AMD EPYC), summing to 6.3 min.", "r²SCAN single point, 3 runs: from 23 s (5 atoms, 12×12×12 k-mesh) to 64 s (5 atoms, 2,160 k-points) on 4 vCPUs (AMD EPYC), summing to 2.2 min.", "Together these used 4.2 vCPU-hours.", "These runs were for 4 cuts of its faces together."]}}